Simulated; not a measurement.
{"formula": "YbPdIn", "space_group": "P-62m", "property": "Bader charges", "method": {"name": "r²SCAN, with Bader's analysis of the density", "program": "our DFT code", "known_error": "In our tests on over 100 crystals, our DFT code's and VASP's mean charges of an element differed by 0.01 e in the median, and by about 0.3 e at most, in perchlorates, where our DFT code's match a calculation with all the electrons."}, "notes": ["Sites are numbered by element in the order of the structure's list, and are given only where an element's atoms differ by 0.05 e or more.", "A Bader charge is not an oxidation state: in a salt it's usually smaller, and in an alloy it also counts how the atoms share the space.", "Our own script averages the atoms' charges, and gives any maximum of the density on a bond between two like atoms of a non-metal or metalloid to those atoms.", "Electrons between the atoms, as in an electride, count as an atom's unless the density has a maximum there.", "The values leave out spin–orbit coupling.", "The remaining notes are on the crystal's structure and ground state.", "r²SCAN binds trivalent Yb too weakly, by about 0.6 eV for each Yb atom beyond its usual error, and divalent YbCl₂ by 0.4, in our tests against measurement. It also puts Yb's filled 4f levels too high, which narrows the gap of a compound of divalent Yb or closes it."], "caution": "The crystal's structure or ground state is in some doubt; see the notes after the results.", "values": {"mean_charges_e": {"Yb": 1.38, "Pd": -1.27, "In": -0.11}, "charges_of_unlike_sites_e": {"Pd1": -1.13, "Pd2": -1.35}, "mean_basin_volumes_Å3": {"Yb": 16.7, "Pd": 25.1, "In": 23.6}}, "structure": {"cell": {"a": 7.586, "c": 3.938}, "sites": [["Yb", "3f", 0.4067, 0, 0], ["Pd", "1a", 0, 0, 0], ["Pd", "2d", "1/3", "2/3", 0.5], ["In", "3g", 0.7417, 0, 0.5]], "relaxed_in": "r²SCAN", "starting_structure": "a calculated one from the Materials Project"}, "ground_state": {"method": "r²SCAN", "program": "our DFT code", "energy_above_hull_meV_per_atom": 0, "magnetic_order": "none"}, "notes_on_the_results": {"notes": ["The remaining notes are on the crystal's structure and ground state.", "Spin–orbit coupling takes the ground state's density of states at the Fermi level from 0.94 to 1.79 per eV per atom. So large a change may come from a sharp peak, and is then unreliable."]}, "run_times": {"this_property": ["Our DFT code, r²SCAN single point with Bader charges (9 atoms, 637 k-points): 50 s on 4 vCPUs (AMD EPYC)."]}}